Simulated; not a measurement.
{"formula": "Sr2PdZn4Ga3", "space_group": "P-4m2", "property": "optical response and colour of a metal", "method": {"name": "r²SCAN", "program": "dft", "known_error": "In our tests on 21 metals, its reflectance near 633 nm missed the measured one by 4 percentage points in the median, but by 19 to 28 in copper, TiN and AuAl₂, and in an earlier test by 38 in VN."}, "notes": ["The spectrum is that of independent particles, without local fields or spin–orbit coupling. The free electrons' damping isn't calculated, but taken as 0.1 eV. The transitions between bands are smeared by 0.1 eV, and their lifetimes, which would smooth peaks and dips, are left out.", "A reflectance is a flat surface's at normal incidence, and the colour is that of its mirror reflection in daylight. They and ε are means over polarisations. The film is free-standing and has that mean ε, and the sunlight is AM1.5G. The sphere is far smaller than the wavelength, and a value for a range is a mean over photon energy. The dip is the lowest clear local minimum from 390 to 750 nm, and its place is only rough.", "The lowest plasmon is taken as the first energy at which ε₁ rises through zero with an ε₂ under 2, or under 5 if that zero is sharp. The strongest peak of energy loss can lie far higher. Over 8 eV ε₁ often grazes zero, so the plasmon can be many eV wide, and another zero could have counted. Its energy hasn't been tested against measurement."], "structure": {"cell": {"a": 4.356, "c": 10.561}, "sites": [["Sr", "2g", 0, 0.5, 0.2477], ["Pd", "1a", 0, 0, 0], ["Zn", "1c", 0.5, 0.5, 0.5], ["Zn", "1d", 0, 0, 0.5], ["Zn", "2g", 0, 0.5, 0.8744], ["Ga", "1b", 0.5, 0.5, 0], ["Ga", "2g", 0, 0.5, 0.632]], "relaxed_in": "r²SCAN", "starting_structure": "a calculated one from the Alexandria database"}, "values": {"unscreened_plasma_energy_of_free_electrons_eV": 4.91, "least_unscreened_plasma_energy_over_polarisations_eV": 3.53, "polarisation_of_plasmon_and_onset": "across c", "lowest_plasmon_eV": 11.97, "interband_onset_eV": null, "reflectance_percent": {"450 nm": 55, "550 nm": 64, "633 nm": 61, "650 nm": 61}, "permittivity_at_633_nm": {"ε1": -5.8, "ε2": 16}, "dip_in_reflectance": {"wavelength_nm": 610, "reflectance_percent": 60}, "interband_ε2": {"0.5 eV": 76, "0.75 eV": 50, "1 eV": 29, "1.25 eV": 26, "1.5 eV": 23, "2 eV": 16, "3 eV": 8.7, "5 eV": 5.3}, "plasmonic_quality_−ε1/ε2_at_633_nm": 0.36, "colour_CIELAB": {"L*": 83, "a*": -6, "b*": 6, "C*": 9}, "sunlight_absorbed_by_an_opaque_piece_percent": 34, "daylight_through_a_10_nm_film_percent": 25, "width_of_hyperbolic_range_eV": 0.0, "absorption_of_a_small_sphere_in_water_um2_per_um3": {"400 to 700 nm": 21, "700 to 1350 nm": 5.1}, "mean_interband_ε2_from_800_to_2500_nm": 38}, "ground_state": {"method": "r²SCAN", "program": "dft", "energy_above_hull_meV_per_atom": 44, "magnetic_order": "none"}, "notes_on_the_results": {"notes": ["The free electrons' plasma energy is 4.91 eV (5.5 across c and 3.5 along c). The plasmon is given for light polarised across c, where the crystal conducts best. With the transitions between bands, the lowest plasmon lies at 11.97 eV, where that polarisation's ε₁ rises through zero and ε₂, with the free electrons' part, is 0.58.", "For light polarised across c, the ε₂ of the transitions between bands is already over 1 at 0.3 eV, the lowest energy that is looked at, so no onset is given. A clear window, in which it stays under 1 just above the plasmon, is looked for only where the plasmon lies under 5 eV.", "At 633 nm, by axis, ε is −2.2 + 18i across c and −13 + 11i along c. Depending on the polarisation, it reflects 55% across c and 73% along c, a contrast of 18 points.", "The absorption of a small sphere of it in water has no strong, clear peak between 0.5 and 5 eV, but rises to 102 μm² per μm³ by 5 eV. The sphere's plasmon needs ε₁ near −3.5 and a small ε₂.", "From 2.81 eV to 3.18 eV, ε₁ is negative for one polarisation and positive for another, and that is the widest of several such stretches. But to count as hyperbolic it has to be larger in size than ε₂ in both, and no such range is 0.05 eV wide. Within that stretch it comes nearest at 2.96 eV, where ε is −5.7 + 8.8i across c and 1.4 + 8.4i along c."]}, "run_times": {"this_property": ["r²SCAN single point with independent-particle optics (10 atoms, 294 k-points, 147-point k-mesh for the optics, 138 bands, k·p interpolation between the k-points): 77 s on 4 vCPUs (AMD EPYC)."]}}